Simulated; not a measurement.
{"formula": "Ti2Co6C", "space_group": "Fm-3m", "property": "orbital make-up of the electronic states", "method": {"name": "r²SCAN, with Löwdin's projections of the states", "program": "our DFT code", "known_error": "In our tests on 61 crystals, our DFT code and VASP agreed within 0.05 eV on a centre and 1 point on a share nine times in ten, but another choice of orbitals often changes a share by 10 to 60% of itself, and typically moves a centre by 0.1 eV, or by 0.3 for an early metal's d and 0.7 for a metal's p."}, "notes": ["Our DFT code projects the states on free atoms' orbitals, made orthogonal by Löwdin's method, and our own script averages over energy, so counts and shares are approximate.", "A shell's centre is the mean energy of the middle 80% of its filled states, over all its element's atoms, and its marks are the means around their 10% and 90% points. Its count includes its share of the bonds, so a formally empty shell has one too.", "Energies are from the Fermi level, and states are counted down to −12 eV, or −17 for Ti 3d and C 2p. A shell may have gaps between its marks, so its centre is a mean and needn't be a level. Weight in a distant band can pull a mark far out, and the centre too.", "Densities of states are of both spins, and are converged to about 5%, except beside narrow peaks and in dips. Those at the Fermi level are averaged over about 0.1 eV, so beside a steep edge they take in its tail.", "The rest of the states lies in shells that aren't named, such as most elements' outer s, or in no orbital, as between the atoms. Most metals' empty p shells aren't projected on, so their neighbours' counts and shares take in part of that weight.", "The remaining notes are on the crystal's structure and ground state.", "r²SCAN puts the magnetic metals Cr, Fe and Co too low in energy beside many of their compounds, so one that has been made can seem unstable, most of all where that element is among its competing phases.", "r²SCAN can give a metal moments that are too large, or that the real one lacks, and can choose the wrong order."], "values": {"filled_shells": {"Ti 3d": {"electrons_per_atom": 2.9, "centre_eV": -2.85, "lower_mark_eV": -4.8, "upper_mark_eV": -1.2}, "Co 3d": {"electrons_per_atom": 7.9, "centre_eV": -2.35, "lower_mark_eV": -4.4, "upper_mark_eV": -0.9}, "C 2p": {"electrons_per_atom": 3.4, "centre_eV": -6.44, "lower_mark_eV": -7.6, "upper_mark_eV": -3.1}}, "states_at_the_fermi_level_per_eV_per_atom": 0.26, "mean_states_per_eV_per_atom_in_ranges_from_the_fermi_level": {"−1.5 to 0 eV": 1.11, "−0.3 to 0 eV": 0.28, "0 to 0.3 eV": 0.37, "0 to 1.5 eV": 1.1}, "shares_at_the_fermi_level_percent": {"Co 3d": 90, "Ti 3d": 4, "C 2p": 2, "the rest": 4}, "states_at_the_fermi_level_per_eV_per_atom_of_its_element": {"Ti 3d": 0.045, "Co 3d": 0.36, "C 2p": 0.048}}, "structure": {"cell": {"a": 7.241}, "sites": [["Ti", "8c", 0.25, 0.25, 0.25], ["Co", "24e", 0.2566, 0, 0], ["C", "4a", 0, 0, 0]], "relaxed_in": "r²SCAN", "starting_structure": "a calculated one, made by putting other elements into a structure from the Materials Project or the Crystallography Open Database and relaxing it with the learned potential PET-OMat"}, "ground_state": {"method": "r²SCAN", "program": "our DFT code", "energy_above_hull_meV_per_atom": 106, "magnetic_order": "ferrimagnetic"}, "notes_on_the_results": {"notes": ["Within 1.5 eV of the Fermi level the density of states, per eV and atom and averaged over about 0.1 eV, is highest (2.50) at the lower end of that range. Within 1.5 eV of the Fermi level it is lowest (0.26) at −0.05 eV."]}, "run_times": {"this_property": ["Our DFT code, r²SCAN single point with density of states (9 atoms, 9×9×9 k-mesh, 16×16×16 k-mesh for the density of states, spin-polarised): 20 s on 16 vCPUs (AMD EPYC)."]}}